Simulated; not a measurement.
{"subject": "A step of wet etching: the Si–N bond of Si(NH₂)(OH)₂–NH₂, attacked in water by H₃PO₄, with 3 further water molecules", "context": "The cluster is a free molecule that stands for one site of silicon nitride, with no lattice to hold it. The etchant is met in hot phosphoric acid. Clusters and etchants are crossed systematically, so this needn't be a workable etch, and one step's rate isn't a film's etch rate.", "cluster_smiles": "N[Si:1](O)(O)[NH2:2]", "etchant_smiles": "[OH:3]P(O)(O)=O", "numbered_atoms": "1 is the centre, 2 leaves it, and 3 or an atom like it attacks. Protons on N, O, S and halogens are free to move, so the names are of the starting forms.", "total_charge": 0, "method": {"search": "A learned potential (OrbMol-v2), with a correction for the solvent that we fitted to DFT, searched at random for the complexes, intermediates and saddles, with protons passing directly or by way of the other molecules. It kept only paths on which the named etchant breaks the named bond, though a water may bind the centre too, and which leave the cluster's other bonds whole. So an attack by another of the molecules, on another bond or on a capping group may be faster. Most of that search ran on a quicker network that we taught to copy the potential, which then refined the lowest. All structures are closed shells, so no path by way of radicals, or of the solid's own electrons and holes, was searched.", "structures_and_vibrations": "B3LYP-D4 in PySCF, in a C-PCM continuum of water with SMD's radii (but at least 2 Å for metals), then converged the lowest candidates, followed each saddle downhill to both its ends by relaxations in short steps, and gave the vibrations, by differences of its forces. Its basis is def2-SVP on H to F, and def2-TZVP on heavier atoms without the main groups' f functions, with diffuse functions on N, chalcogens and halogens. Every structure, vibration and energy here is from DFT or beyond. ", "energies": "Final energies are single points by PySCF, in the def2-TZVPD basis with density fitting, in SMD's continuum of water at 25 °C, with SMD18's radii for Br and I and at least 2 Å for each metal. Elements past Kr have def2's scalar-relativistic core potentials, and there is no other relativity, no spin–orbit coupling and no counterpoise correction. The second continuum is C-PCM, with 1.2 times the van der Waals radii (1.32 Å for H, and at least 2.4 Å for metals) and no surface tensions. The values in a vacuum are on the same structures. There most ions with two or more negative charges don't bind their last electrons, which only the basis holds in. CCSD(T) is a composite estimate of its basis limit in a vacuum, with ωB97M-V's solvation energy added: Hartree–Fock in quadruple zeta, MP2's correlation extrapolated from triple and quadruple zeta (both by PySCF), and Psi4's DLPNO-CCSD(T) less its local MP2 in triple zeta, with its normal cut-offs, but for a tight one on pairs and looser ones on triples. The bases are jun-cc-pV(n+d)Z for H, B to F and Al to Cl, cc-pwCVnZ for the d block, and aug-cc-pwCVnZ less its highest diffuse shell for the heavier p block, with core potentials from Cu on. The d block's outer cores and the heavier p block's d shells are correlated, and other cores are frozen. On 14 small reactions of ours, the local approximation was 0.014 eV (0.6% of their mean size) from canonical CCSD(T) on average, and at most 0.04 eV (3%), and bound every complex a little too weakly.", "charges_and_bond_orders": "Charges, Wiberg's bond orders (both in intrinsic atomic orbitals) and frontier levels are ωB97M-V's in SMD. Atoms are numbered by their lines in that point's own structure, and angles are in degrees.", "free_energies": "A free energy adds to each method's energy the zero-point and thermal terms of a rigid rotor and harmonic oscillator, with Grimme's free-rotor entropy for soft modes, at 1 mol/L. Each state is the lowest arrangement that was found for it, with no symmetry number or entropy of conformers, so values are for one bond. Changes of conformer and of hydrogen bonds, the moves of protons away from an intermediate's centre or within the reactants' and products' complexes, and a metal's uptake of water are all taken to be fast.", "barriers_and_rates": "The barrier is the largest rise in free energy along the path, from the separate reactants, their complex, or any intermediate that is reached before that rise's top. B3LYP-D4, with estimated thermal terms, judges which minima off the path are so reached. But where such a minimum seemed deep enough to raise the barrier, and its way in lay within about 30 kJ/mol of that top, ωB97M-V at 25 °C settles it for all methods. Every method's barrier is along the path that is lowest by ωB97M-V, which needn't be its own lowest. Rates are Eyring's, with no tunnelling or recrossing. The continuum is that of pure water at 25 °C at every temperature, which is a rough stand-in for a hot or concentrated bath, and its own entropy is counted in the energy. Bringing molecules together costs a gas's entropy here, so a barrier from the separate reactants probably grows too fast with temperature, by roughly 15 kJ/mol in 100 K, and these rates give no reliable activation energy."}, "known_errors": "These calculations missed their check against measurements, in every method. On 31 measured rates of molecules in water, ωB97M-V's barriers are 13 kJ/mol (17%) off on average, which is over a hundredfold in rate. It orders 49 of 53 clearly different pairs of molecules' rates rightly, but its differences are about as far off as the measured ones are large. Against 19 etch rates of Si, Ge and their compounds, each taken as one site's barrier, it's 27 kJ/mol (30%) off, and orders only 16 of 21 clear pairs rightly, so it doesn't predict selectivities. Its 22 activation energies are 30 kJ/mol (51%) too low on average. No molecule tested an oxidation, fluoride's attack on Si, or any bond of Si or Ge but Si–O, and nothing tested HfO₂, ZrO₂, a low-k film or any III–V compound but AlN. For Si–N bonds, ωB97M-V's barriers are 38 kJ/mol (40%) too low on average against six etch rates of silicon nitride, and they wrongly make it faster than silica in dilute HF. In our own tests, three new searches in place of the one, with an earlier and less thorough way of following them up, moved 102 barriers by 4 kJ/mol (6%) on average, 13 of them by over 10, and by at most 26. Converging and vibrating the structures again in a triple-zeta basis on every atom moved 21 smaller cases' barriers by 1.2 kJ/mol (1.4%) on average, and by at most 4. The forces leave out the grid's response. Adding it, on a finer grid, moved 34 structures' free energies by 0.3 kJ/mol on average (0.4% of a typical barrier), and by at most 3.", "separate_reactants": {"about": "The zero of every level is the cluster alone at 1 mol/L, and the etchant together with its waters at 1 mol/L, each in the continuum.", "cluster": {"centre": "Si2", "centre's_charge": 1.85, "centre's_neighbours": [{"atoms": "Si2–N3", "group": "NH₂, which leaves", "length_ang": 1.702, "bond_order": 0.83, "charge": -1.07, "hydrogen_bonds_accepted": 0}, {"atoms": "Si2–N1", "group": "NH₂", "length_ang": 1.699, "bond_order": 0.83, "charge": -1.06, "hydrogen_bonds_accepted": 0, "angle_from_the_leaving_atom": 107}, {"atoms": "Si2–O4", "group": "OH", "length_ang": 1.661, "bond_order": 0.71, "charge": -0.93, "hydrogen_bonds_accepted": 0, "angle_from_the_leaving_atom": 106}, {"atoms": "Si2–O5", "group": "OH", "length_ang": 1.656, "bond_order": 0.71, "charge": -0.93, "hydrogen_bonds_accepted": 0, "angle_from_the_leaving_atom": 119}], "highest_filled_eV": -9.861, "lowest_empty_eV": 0.706}, "etchant_with_its_waters": {"molecules": "H₃PO₄ + 3 H₂O", "highest_filled_eV": -11.023, "imaginary_modes_counted_as_real_per_cm": ["14i"]}}, "mechanism": "associative: the centre takes a new group, and the bond breaks afterwards", "lowest_path_found": [{"point": "the reactants' complex", "molecules": "SiH₇N₂O₂⁺ + H₂PO₄⁻ + 3 H₂O", "free_energy_at_25_C_kJ_per_mol": {"ωB97M-V": -15.8, "PBE0-D3(BJ)": -27.5, "r²SCAN-D4": -30.1, "LC-ωPBE-D3(BJ)": -18.9, "ωB97M-V in C-PCM": -17.6}, "energy_without_thermal_terms_by_ωB97M-V_kJ_per_mol": -91.8, "centre": "Si2", "centre's_charge": 1.89, "centre's_neighbours": [{"atoms": "Si2–N5", "group": "NH₃, which leaves", "length_ang": 1.848, "bond_order": 0.52, "charge": -0.81, "hydrogen_bonds_accepted": 0}, {"atoms": "Si2–N1", "group": "NH₂", "length_ang": 1.676, "bond_order": 0.88, "charge": -1.06, "hydrogen_bonds_accepted": 0, "angle_from_the_leaving_atom": 112}, {"atoms": "Si2–O3", "group": "OH", "length_ang": 1.617, "bond_order": 0.81, "charge": -0.93, "hydrogen_bonds_accepted": 0, "angle_from_the_leaving_atom": 103}, {"atoms": "Si2–O4", "group": "OH", "length_ang": 1.616, "bond_order": 0.81, "charge": -0.93, "hydrogen_bonds_accepted": 0, "angle_from_the_leaving_atom": 103}]}, {"point": "saddle 1", "what": "Between the two ends of its descents, Si2–O10 forms.", "unstable_mode_per_cm": "89i", "that_mode_mostly_changes": ["Si2–O10"], "free_energy_at_25_C_kJ_per_mol": {"ωB97M-V": 4.5, "PBE0-D3(BJ)": -3.4, "r²SCAN-D4": -8.0, "LC-ωPBE-D3(BJ)": 1.8, "ωB97M-V in C-PCM": 4.0}, "energy_without_thermal_terms_by_ωB97M-V_kJ_per_mol": -68.3, "centre": "Si2", "centre's_charge": 1.88, "centre's_neighbours": [{"atoms": "Si2–N5", "group": "NH₃, which leaves", "length_ang": 1.854, "bond_order": 0.53, "charge": -0.78, "hydrogen_bonds_accepted": 0}, {"atoms": "Si2–N1", "group": "NH₂", "length_ang": 1.713, "bond_order": 0.78, "charge": -1.03, "hydrogen_bonds_accepted": 1, "angle_from_the_leaving_atom": 104}, {"atoms": "Si2–O3", "group": "OH", "length_ang": 1.631, "bond_order": 0.78, "charge": -0.91, "hydrogen_bonds_accepted": 0, "angle_from_the_leaving_atom": 99}, {"atoms": "Si2–O4", "group": "OH", "length_ang": 1.613, "bond_order": 0.83, "charge": -0.93, "hydrogen_bonds_accepted": 0, "angle_from_the_leaving_atom": 98}, {"atoms": "Si2–O10", "group": "O(P)", "length_ang": 2.698, "bond_order": 0.1, "charge": -1.04, "hydrogen_bonds_accepted": 1, "angle_from_the_leaving_atom": 169}]}, {"point": "intermediate 1", "what": "an adduct", "molecules": "SiH₉PN₂O₆ + 3 H₂O", "free_energy_at_25_C_kJ_per_mol": {"ωB97M-V": -31.8, "PBE0-D3(BJ)": -37.6, "r²SCAN-D4": -42.4, "LC-ωPBE-D3(BJ)": -36.4, "ωB97M-V in C-PCM": -29.9}, "energy_without_thermal_terms_by_ωB97M-V_kJ_per_mol": -114.5, "note": "It's the same molecule as intermediate 2, but for its conformer and any protons away from the centre, with a like group named as the one that leaves. So no saddle need be crossed between them.", "centre": "Si2", "centre's_charge": 1.81, "centre's_neighbours": [{"atoms": "Si2–N5", "group": "NH₃, which leaves", "length_ang": 1.966, "bond_order": 0.43, "charge": -0.77, "hydrogen_bonds_accepted": 0}, {"atoms": "Si2–N1", "group": "NH₂", "length_ang": 1.742, "bond_order": 0.75, "charge": -1.01, "hydrogen_bonds_accepted": 1, "angle_from_the_leaving_atom": 91}, {"atoms": "Si2–O3", "group": "OH", "length_ang": 1.669, "bond_order": 0.71, "charge": -0.92, "hydrogen_bonds_accepted": 0, "angle_from_the_leaving_atom": 87}, {"atoms": "Si2–O4", "group": "OH", "length_ang": 1.659, "bond_order": 0.74, "charge": -0.94, "hydrogen_bonds_accepted": 0, "angle_from_the_leaving_atom": 87}, {"atoms": "Si2–O10", "group": "O(P)", "length_ang": 1.836, "bond_order": 0.47, "charge": -0.97, "hydrogen_bonds_accepted": 1, "angle_from_the_leaving_atom": 178}]}, {"point": "intermediate 2", "what": "an adduct", "molecules": "SiH₉PN₂O₆ + 3 H₂O", "energy_without_thermal_terms_by_ωB97M-V_kJ_per_mol": -102.2, "note": "It's the same molecule as intermediate 1, but for its conformer and any protons away from the centre, with a like group named as the one that leaves. So no saddle need be crossed between them.", "centre": "Si2", "centre's_charge": 1.82, "centre's_neighbours": [{"atoms": "Si2–N5", "group": "NH₂, which leaves", "length_ang": 1.738, "bond_order": 0.77, "charge": -1.01, "hydrogen_bonds_accepted": 1}, {"atoms": "Si2–N1", "group": "NH₃", "length_ang": 1.993, "bond_order": 0.42, "charge": -0.76, "hydrogen_bonds_accepted": 0, "angle_from_the_leaving_atom": 88}, {"atoms": "Si2–O3", "group": "OH", "length_ang": 1.74, "bond_order": 0.6, "charge": -0.89, "hydrogen_bonds_accepted": 1, "angle_from_the_leaving_atom": 95}, {"atoms": "Si2–O4", "group": "OH", "length_ang": 1.673, "bond_order": 0.72, "charge": -0.92, "hydrogen_bonds_accepted": 0, "angle_from_the_leaving_atom": 124}, {"atoms": "Si2–O6", "group": "O(P)", "length_ang": 1.7, "bond_order": 0.59, "charge": -0.98, "hydrogen_bonds_accepted": 0, "angle_from_the_leaving_atom": 120}]}, {"point": "saddle 2", "what": "Between the two ends of its descents, H20 moves from O10 to N5.", "unstable_mode_per_cm": "217i", "that_mode_mostly_changes": ["N5–H20", "O10–H20"], "free_energy_at_25_C_kJ_per_mol": {"ωB97M-V": -25.1, "PBE0-D3(BJ)": -33.3, "r²SCAN-D4": -38.1, "LC-ωPBE-D3(BJ)": -30.1, "ωB97M-V in C-PCM": -26.7}, "energy_without_thermal_terms_by_ωB97M-V_kJ_per_mol": -98.3, "note": "By ωB97M-V, with the thermal terms, it lies under a neighbouring minimum, and so is no barrier from that side.", "centre": "Si2", "centre's_charge": 1.83, "centre's_neighbours": [{"atoms": "Si2–N5", "group": "NH₂, which leaves", "length_ang": 1.785, "bond_order": 0.65, "charge": -0.97, "hydrogen_bonds_accepted": 1}, {"atoms": "Si2–N1", "group": "NH₃", "length_ang": 1.99, "bond_order": 0.41, "charge": -0.77, "hydrogen_bonds_accepted": 0, "angle_from_the_leaving_atom": 91}, {"atoms": "Si2–O3", "group": "OH", "length_ang": 1.654, "bond_order": 0.75, "charge": -0.93, "hydrogen_bonds_accepted": 0, "angle_from_the_leaving_atom": 115}, {"atoms": "Si2–O4", "group": "OH", "length_ang": 1.648, "bond_order": 0.76, "charge": -0.94, "hydrogen_bonds_accepted": 0, "angle_from_the_leaving_atom": 121}, {"atoms": "Si2–O9", "group": "O(P)", "length_ang": 1.811, "bond_order": 0.5, "charge": -0.99, "hydrogen_bonds_accepted": 0, "angle_from_the_leaving_atom": 91}], "other_changing_bonds": [{"atoms": "N5–H20", "length_ang": 1.476, "bond_order": 0.28}, {"atoms": "O10–H20", "length_ang": 1.093, "bond_order": 0.56}], "other_imaginary_modes_counted_as_real_per_cm": ["7i"]}, {"point": "intermediate 3", "what": "an adduct", "molecules": "SiH₉PN₂O₆ + 3 H₂O", "free_energy_at_25_C_kJ_per_mol": {"ωB97M-V": -65.6, "PBE0-D3(BJ)": -71.4, "r²SCAN-D4": -77.3, "LC-ωPBE-D3(BJ)": -70.7, "ωB97M-V in C-PCM": -59.7}, "energy_without_thermal_terms_by_ωB97M-V_kJ_per_mol": -159.4, "centre": "Si2", "centre's_charge": 1.85, "centre's_neighbours": [{"atoms": "Si2–N5", "group": "NH₃, which leaves", "length_ang": 1.934, "bond_order": 0.47, "charge": -0.77, "hydrogen_bonds_accepted": 0}, {"atoms": "Si2–N1", "group": "NH₃", "length_ang": 1.954, "bond_order": 0.45, "charge": -0.76, "hydrogen_bonds_accepted": 0, "angle_from_the_leaving_atom": 179}, {"atoms": "Si2–O3", "group": "OH", "length_ang": 1.648, "bond_order": 0.74, "charge": -0.91, "hydrogen_bonds_accepted": 1, "angle_from_the_leaving_atom": 93}, {"atoms": "Si2–O4", "group": "OH", "length_ang": 1.654, "bond_order": 0.75, "charge": -0.91, "hydrogen_bonds_accepted": 0, "angle_from_the_leaving_atom": 88}, {"atoms": "Si2–O9", "group": "O(P)", "length_ang": 1.668, "bond_order": 0.65, "charge": -1.0, "hydrogen_bonds_accepted": 0, "angle_from_the_leaving_atom": 91}]}, {"point": "saddle 3", "what": "Between the two ends of its descents, Si2–N5 breaks.", "unstable_mode_per_cm": "144i", "that_mode_mostly_changes": ["Si2–N5"], "free_energy_at_25_C_kJ_per_mol": {"ωB97M-V": -31.1, "PBE0-D3(BJ)": -34.9, "r²SCAN-D4": -41.4, "LC-ωPBE-D3(BJ)": -30.4, "ωB97M-V in C-PCM": -29.6}, "energy_without_thermal_terms_by_ωB97M-V_kJ_per_mol": -107.2, "centre": "Si2", "centre's_charge": 1.92, "centre's_neighbours": [{"atoms": "Si2–N5", "group": "NH₃, which leaves", "length_ang": 2.857, "bond_order": 0.1, "charge": -0.85, "hydrogen_bonds_accepted": 0}, {"atoms": "Si2–N1", "group": "NH₃", "length_ang": 1.832, "bond_order": 0.55, "charge": -0.8, "hydrogen_bonds_accepted": 0, "angle_from_the_leaving_atom": 173}, {"atoms": "Si2–O3", "group": "OH", "length_ang": 1.624, "bond_order": 0.79, "charge": -0.9, "hydrogen_bonds_accepted": 0, "angle_from_the_leaving_atom": 75}, {"atoms": "Si2–O4", "group": "OH", "length_ang": 1.606, "bond_order": 0.83, "charge": -0.92, "hydrogen_bonds_accepted": 0, "angle_from_the_leaving_atom": 84}, {"atoms": "Si2–O10", "group": "O(P)", "length_ang": 1.622, "bond_order": 0.73, "charge": -0.99, "hydrogen_bonds_accepted": 0, "angle_from_the_leaving_atom": 79}]}, {"point": "the products' complex", "molecules": "SiH₇PNO₇⁻ + NH₄⁺ + 2 H₂O", "free_energy_at_25_C_kJ_per_mol": {"ωB97M-V": -100.9, "PBE0-D3(BJ)": -102.4, "r²SCAN-D4": -113.1, "LC-ωPBE-D3(BJ)": -105.2, "ωB97M-V in C-PCM": -93.3}, "energy_without_thermal_terms_by_ωB97M-V_kJ_per_mol": -189.8, "centre": "Si2", "centre's_charge": 1.85, "centre's_neighbours": [{"atoms": "Si2–N5", "group": "NH₄, which leaves", "length_ang": 3.892, "bond_order": 0, "charge": -0.61, "hydrogen_bonds_accepted": 0}, {"atoms": "Si2–N1", "group": "NH₃", "length_ang": 1.972, "bond_order": 0.41, "charge": -0.77, "hydrogen_bonds_accepted": 0}, {"atoms": "Si2–O3", "group": "OH", "length_ang": 1.662, "bond_order": 0.72, "charge": -0.94, "hydrogen_bonds_accepted": 0}, {"atoms": "Si2–O4", "group": "OH", "length_ang": 1.671, "bond_order": 0.71, "charge": -0.93, "hydrogen_bonds_accepted": 0}, {"atoms": "Si2–O9", "group": "O(P)", "length_ang": 1.769, "bond_order": 0.54, "charge": -1.0, "hydrogen_bonds_accepted": 0}, {"atoms": "Si2–O12", "group": "OH", "length_ang": 1.676, "bond_order": 0.69, "charge": -0.93, "hydrogen_bonds_accepted": 0}]}], "barrier": {"at_25_C_kJ_per_mol": {"ωB97M-V": 34.5, "PBE0-D3(BJ)": 36.5, "r²SCAN-D4": 35.8, "LC-ωPBE-D3(BJ)": 40.3, "ωB97M-V in C-PCM": 30.1}, "range_over_the_methods_kJ_per_mol": 10.2, "that_range_as_percent_of_ωB97M-V's_barrier": 30, "by_ωB97M-V_it_runs": "from intermediate 3 to saddle 3", "its_parts_by_ωB97M-V_kJ_per_mol": {"energy_in_a_vacuum": 19.2, "the_continuum": 33.0, "zero_point_energy": -13.7, "thermal_enthalpy": 3.0, "minus_T_times_entropy": -6.9}, "the_same_rise_by_the_structures'_B3LYP-D4_kJ_per_mol": 26.6}, "rates": [{"celsius": 25, "barrier_by_ωB97M-V_kJ_per_mol": 34.5, "log10_of_the_rate_per_second_with_1_mol_per_L_of_etchant": {"ωB97M-V": 6.7, "PBE0-D3(BJ)": 6.4, "r²SCAN-D4": 6.5, "LC-ωPBE-D3(BJ)": 5.7, "ωB97M-V in C-PCM": 7.5}}, {"celsius": 80, "barrier_by_ωB97M-V_kJ_per_mol": 33.6, "log10_of_the_rate_per_second_with_1_mol_per_L_of_etchant": {"ωB97M-V": 7.9, "PBE0-D3(BJ)": 7.6, "r²SCAN-D4": 7.7, "LC-ωPBE-D3(BJ)": 7.0, "ωB97M-V in C-PCM": 8.6}}, {"celsius": 160, "barrier_by_ωB97M-V_kJ_per_mol": 32.8, "log10_of_the_rate_per_second_with_1_mol_per_L_of_etchant": {"ωB97M-V": 9.0, "PBE0-D3(BJ)": 8.8, "r²SCAN-D4": 8.9, "LC-ωPBE-D3(BJ)": 8.4, "ωB97M-V in C-PCM": 9.1}}], "another_path": {"mechanism": "associative: the centre takes a new group, and the bond breaks afterwards", "points": ["the reactants' complex", {"point": "saddle 4", "what": "Between the two ends of its descents, Si2–O9 forms and H21 moves from O8 to N1.", "unstable_mode_per_cm": "122i", "that_mode_mostly_changes": ["Si2–O9"], "free_energy_at_25_C_kJ_per_mol": {"ωB97M-V": 8.3, "PBE0-D3(BJ)": 1.6, "r²SCAN-D4": -5.0, "LC-ωPBE-D3(BJ)": 7.1, "ωB97M-V in C-PCM": 6.3}, "energy_without_thermal_terms_by_ωB97M-V_kJ_per_mol": -70.5, "centre": "Si2", "centre's_charge": 1.86, "centre's_neighbours": [{"atoms": "Si2–N5", "group": "NH₃, which leaves", "length_ang": 1.891, "bond_order": 0.49, "charge": -0.77, "hydrogen_bonds_accepted": 0}, {"atoms": "Si2–N1", "group": "NH₂", "length_ang": 1.736, "bond_order": 0.73, "charge": -1.01, "hydrogen_bonds_accepted": 1, "angle_from_the_leaving_atom": 100}, {"atoms": "Si2–O3", "group": "OH", "length_ang": 1.615, "bond_order": 0.82, "charge": -0.92, "hydrogen_bonds_accepted": 0, "angle_from_the_leaving_atom": 93}, {"atoms": "Si2–O4", "group": "OH", "length_ang": 1.623, "bond_order": 0.8, "charge": -0.91, "hydrogen_bonds_accepted": 0, "angle_from_the_leaving_atom": 93}, {"atoms": "Si2–O9", "group": "O(P)", "length_ang": 2.388, "bond_order": 0.2, "charge": -1.02, "hydrogen_bonds_accepted": 1, "angle_from_the_leaving_atom": 175}], "other_changing_bonds": [{"atoms": "O8–H21", "length_ang": 1.026, "bond_order": 0.66}]}, "intermediate 3", "saddle 3", "the products' complex"], "barrier_at_25_C_kJ_per_mol": {"ωB97M-V": 34.5, "PBE0-D3(BJ)": 36.5, "r²SCAN-D4": 35.8, "LC-ωPBE-D3(BJ)": 40.3, "ωB97M-V in C-PCM": 30.1}}, "ways_into_side_wells": [{"from": "intermediate 3", "to": "an adduct", "point": "saddle 5", "what": "Between the two ends of its descents, Si2–O12 forms.", "unstable_mode_per_cm": "60i", "that_mode_mostly_changes": ["Si2–O12"], "free_energy_at_25_C_kJ_per_mol": {"ωB97M-V": -20.9, "PBE0-D3(BJ)": -18.7, "r²SCAN-D4": -26.5, "LC-ωPBE-D3(BJ)": -23.6, "ωB97M-V in C-PCM": -13.2}, "energy_without_thermal_terms_by_ωB97M-V_kJ_per_mol": -108.2, "centre": "Si2", "centre's_charge": 1.85, "centre's_neighbours": [{"atoms": "Si2–N5", "group": "NH₃, which leaves", "length_ang": 1.94, "bond_order": 0.47, "charge": -0.76, "hydrogen_bonds_accepted": 0}, {"atoms": "Si2–N1", "group": "NH₃", "length_ang": 1.909, "bond_order": 0.49, "charge": -0.76, "hydrogen_bonds_accepted": 0, "angle_from_the_leaving_atom": 163}, {"atoms": "Si2–O3", "group": "OH", "length_ang": 1.681, "bond_order": 0.71, "charge": -0.92, "hydrogen_bonds_accepted": 0, "angle_from_the_leaving_atom": 91}, {"atoms": "Si2–O4", "group": "OH", "length_ang": 1.665, "bond_order": 0.7, "charge": -0.93, "hydrogen_bonds_accepted": 0, "angle_from_the_leaving_atom": 98}, {"atoms": "Si2–O9", "group": "O(P)", "length_ang": 1.688, "bond_order": 0.62, "charge": -0.99, "hydrogen_bonds_accepted": 0, "angle_from_the_leaving_atom": 84}, {"atoms": "Si2–O12", "group": "OH₂", "length_ang": 2.705, "bond_order": 0.09, "charge": -0.75, "hydrogen_bonds_accepted": 1, "angle_from_the_leaving_atom": 83}]}, {"from": "an adduct", "to": "an adduct", "point": "saddle 6", "what": "Between the two ends of its descents, H20 moves from O4 to O6.", "unstable_mode_per_cm": "198i", "that_mode_mostly_changes": ["O6–H20", "O4–H20"], "free_energy_at_25_C_kJ_per_mol": {"ωB97M-V": -46.5, "PBE0-D3(BJ)": -51.4, "r²SCAN-D4": -59.6, "LC-ωPBE-D3(BJ)": -56.2, "ωB97M-V in C-PCM": -44.8}, "energy_without_thermal_terms_by_ωB97M-V_kJ_per_mol": -131.8, "centre": "Si2", "centre's_charge": 1.79, "centre's_neighbours": [{"atoms": "Si2–N5", "group": "NH₃, which leaves", "length_ang": 1.961, "bond_order": 0.45, "charge": -0.76, "hydrogen_bonds_accepted": 0}, {"atoms": "Si2–N1", "group": "NH₃", "length_ang": 1.959, "bond_order": 0.46, "charge": -0.76, "hydrogen_bonds_accepted": 0, "angle_from_the_leaving_atom": 86}, {"atoms": "Si2–O3", "group": "OH", "length_ang": 1.741, "bond_order": 0.59, "charge": -0.89, "hydrogen_bonds_accepted": 1, "angle_from_the_leaving_atom": 90}, {"atoms": "Si2–O4", "group": "OH₂", "length_ang": 1.868, "bond_order": 0.44, "charge": -0.74, "hydrogen_bonds_accepted": 0, "angle_from_the_leaving_atom": 86}, {"atoms": "Si2–O9", "group": "O(P)", "length_ang": 1.761, "bond_order": 0.55, "charge": -0.99, "hydrogen_bonds_accepted": 0, "angle_from_the_leaving_atom": 174}, {"atoms": "Si2–O12", "group": "OH", "length_ang": 1.71, "bond_order": 0.64, "charge": -0.95, "hydrogen_bonds_accepted": 0, "angle_from_the_leaving_atom": 88}], "other_changing_bonds": [{"atoms": "O4–H20", "length_ang": 1.118, "bond_order": 0.51}, {"atoms": "O6–H20", "length_ang": 1.316, "bond_order": 0.32}]}, {"from": "an adduct", "to": "an adduct", "point": "saddle 7", "what": "Between the two ends of its descents, Si2–O10 breaks.", "unstable_mode_per_cm": "88i", "that_mode_mostly_changes": ["Si2–O10"], "free_energy_at_25_C_kJ_per_mol": {"ωB97M-V": -24.9, "PBE0-D3(BJ)": -23.5, "r²SCAN-D4": -33.0, "LC-ωPBE-D3(BJ)": -26.3, "ωB97M-V in C-PCM": -23.4}, "energy_without_thermal_terms_by_ωB97M-V_kJ_per_mol": -114.3, "centre": "Si2", "centre's_charge": 1.83, "centre's_neighbours": [{"atoms": "Si2–N5", "group": "NH₃, which leaves", "length_ang": 1.944, "bond_order": 0.46, "charge": -0.76, "hydrogen_bonds_accepted": 0}, {"atoms": "Si2–N1", "group": "NH₃", "length_ang": 1.939, "bond_order": 0.45, "charge": -0.76, "hydrogen_bonds_accepted": 0, "angle_from_the_leaving_atom": 165}, {"atoms": "Si2–O3", "group": "OH", "length_ang": 1.674, "bond_order": 0.68, "charge": -0.94, "hydrogen_bonds_accepted": 0, "angle_from_the_leaving_atom": 97}, {"atoms": "Si2–O4", "group": "OH", "length_ang": 1.688, "bond_order": 0.68, "charge": -0.89, "hydrogen_bonds_accepted": 1, "angle_from_the_leaving_atom": 90}, {"atoms": "Si2–O10", "group": "O(P)", "length_ang": 2.505, "bond_order": 0.14, "charge": -1.06, "hydrogen_bonds_accepted": 0, "angle_from_the_leaving_atom": 85}, {"atoms": "Si2–O12", "group": "OH", "length_ang": 1.697, "bond_order": 0.66, "charge": -0.95, "hydrogen_bonds_accepted": 0, "angle_from_the_leaving_atom": 89}]}], "net_reaction": {"about": "That bond's reaction with the neutral reagent, between separate molecules in the continuum with no explicit water, each at 1 mol/L but for water, which is pure. The form of N[Si](O)(O)OP(=O)(O)O that is used has NH₃(Si) and O(P) in place of the named form's NH₂(Si) and OH(P), since none was found that is clearly lower by ωB97M-V. Against eight measured equilibria, ωB97M-V's net reactions are 28 kJ/mol (109%) too favourable for the four in which HF replaces a borate's OH, and 6 (47%) off on average for the rest.", "smiles": "N[Si](N)(O)O + O=P(O)(O)O >> N + N[Si](O)(O)OP(=O)(O)O", "free_energy_at_25_C_kJ_per_mol": {"ωB97M-V": -52.5, "PBE0-D3(BJ)": -55.2, "r²SCAN-D4": -59.4, "LC-ωPBE-D3(BJ)": -55.1, "CCSD(T)": -53.9, "ωB97M-V in C-PCM": -48.9}, "energy_without_thermal_terms_by_ωB97M-V_kJ_per_mol": -70.2}, "other_saddles_or_held_points": {"about": "These are the structures' own B3LYP-D4 energies, with no thermal terms, above the reactants' complex. None is on the paths above.", "list": [{"between": ["an adduct", "an adduct"], "is_a_saddle": true, "energy_kJ_per_mol": 13.2, "changing_bonds_ang": ["N–H 1.44", "O–H 1.11"]}, {"between": ["an adduct", "an adduct"], "is_a_saddle": true, "energy_kJ_per_mol": 15.4, "changing_bonds_ang": ["O–H 1.25", "O–H 1.17"]}, {"between": ["intermediate 3", "intermediate 1"], "is_a_saddle": true, "energy_kJ_per_mol": 16.2, "changing_bonds_ang": ["N–H 1.25", "O–H 1.07", "O–H 1.43", "O–H 1.27"]}, {"between": ["the reactants' complex", "an adduct"], "is_a_saddle": true, "energy_kJ_per_mol": 35.2, "changing_bonds_ang": ["Si–O 2.99"]}]}, "starts_in_the_search": 9241, "series": ["Si–NH₂, with NH₂ or OH on the centre, in which what changes is the number of OH groups on the centre", "Si(NH₂)(OH)₂–NH₂ with each etchant"], "structures_ang": {"the separate cluster": ["N -1.105 -0.636 -1.033", "Si 0.102 0.155 -0.137", "N -0.211 -0.137 1.510", "O 1.692 -0.255 -0.388", "O 0.032 1.710 -0.703", "H -1.386 -1.586 -0.805", "H -1.252 -0.430 -2.019", "H -1.145 -0.020 1.897", "H 0.505 0.013 2.217", "H 1.991 -1.107 -0.038", "H 0.778 2.294 -0.502"], "the reactants' complex": ["N -2.729 -0.692 2.709", "Si -1.508 -0.401 1.599", "O -1.470 1.171 1.224", "O -1.603 -1.482 0.401", "N 0.172 -0.715 2.303", "O 0.287 -1.446 -1.414", "P 1.690 -0.952 -1.141", "O 2.728 -2.170 -1.187", "O 1.907 -0.271 0.187", "O 2.186 -0.034 -2.337", "O 0.807 2.199 0.286", "O 0.654 2.088 -2.508", "O -1.447 0.311 -2.662", "H -2.991 -0.018 3.425", "H -3.097 -1.622 2.891", "H -0.638 1.609 0.885", "H -0.870 -1.517 -0.285", "H 0.269 -1.672 2.665", "H 0.910 -0.592 1.560", "H 0.410 -0.083 3.078", "H 2.617 -2.765 -1.948", "H 1.351 1.369 0.293", "H 1.277 2.840 0.841", "H -0.196 1.593 -2.605", "H 0.682 2.332 -1.556", "H 1.629 0.807 -2.456", "H -2.157 0.475 -2.023", "H -0.869 -0.361 -2.227"], "saddle 1": ["N 1.316 1.531 -0.774", "Si 0.309 1.956 0.545", "O 0.698 1.290 1.982", "O -1.250 2.193 0.208", "N 0.764 3.713 0.926", "O -2.244 -2.342 0.598", "P -1.624 -1.079 -0.130", "O -1.365 -1.630 -1.607", "O -2.655 0.020 -0.134", "O -0.298 -0.671 0.483", "O 0.019 0.199 -2.911", "O 1.600 -2.561 0.632", "O -0.498 -4.286 0.916", "H 2.027 0.822 -0.588", "H 1.742 2.296 -1.302", "H 0.436 0.348 2.004", "H -1.853 1.397 0.054", "H 0.184 4.104 1.680", "H 0.642 4.340 0.118", "H 2.102 -2.422 1.449", "H -0.851 -0.965 -2.163", "H 1.743 3.814 1.227", "H -0.572 0.835 -3.343", "H 0.438 0.703 -2.162", "H 0.345 -3.772 0.819", "H 0.955 -1.804 0.588", "H -0.504 -4.912 0.175", "H -1.604 -3.117 0.709"], "intermediate 1": ["N 1.112 1.201 -0.807", "Si 0.219 1.406 0.676", "O 0.912 1.094 2.162", "O -1.293 2.088 0.631", "N 0.911 3.237 0.863", "O -1.890 -2.346 0.783", "P -1.698 -0.984 0.040", "O -1.459 -1.397 -1.466", "O -2.882 -0.098 0.237", "O -0.384 -0.323 0.553", "O -0.699 0.677 -2.865", "O 1.790 -2.145 0.697", "O -0.048 -4.128 0.544", "H 1.457 0.260 -0.993", "H 1.841 1.872 -1.046", "H 0.764 0.197 2.495", "H -2.036 1.453 0.531", "H 0.506 3.697 1.683", "H 0.679 3.827 0.057", "H 1.079 -1.472 0.638", "H -1.208 -0.616 -2.067", "H 1.929 3.274 0.979", "H -1.402 1.342 -2.924", "H -0.058 1.027 -2.182", "H 0.742 -3.526 0.538", "H 2.344 -1.989 -0.084", "H -0.053 -4.560 -0.324", "H -1.176 -3.068 0.653"], "intermediate 2": ["N 0.174 2.186 -0.662", "Si 0.029 0.979 0.918", "O -0.189 -0.153 2.222", "O -0.763 2.263 1.642", "N 1.757 0.801 0.852", "O -0.965 0.042 -0.093", "P -1.183 -1.319 -0.816", "O -2.416 -2.010 -0.146", "O -1.394 -1.134 -2.277", "O 0.041 -2.245 -0.465", "O -2.313 -1.744 2.411", "O 2.228 -1.090 -1.214", "O 0.792 0.388 -3.083", "H 0.536 1.701 -1.495", "H 0.766 3.006 -0.499", "H -1.508 -1.151 2.439", "H -1.117 2.059 2.520", "H 2.333 1.566 0.504", "H 2.214 0.365 1.651", "H 2.182 -0.420 -0.480", "H 0.292 0.042 3.038", "H -0.750 2.544 -0.917", "H -2.050 -2.562 2.860", "H -2.418 -1.970 0.880", "H 0.943 -1.880 -0.788", "H 1.888 -0.593 -1.994", "H -0.035 -0.136 -2.967", "H 0.927 0.467 -4.039"], "saddle 2": ["N 2.975 1.229 0.592", "Si 1.164 0.491 0.223", "O 1.283 1.273 -1.230", "O 1.840 -0.982 0.520", "N 0.469 1.465 1.548", "O -2.809 -0.750 0.702", "P -1.928 0.209 -0.028", "O -2.499 0.363 -1.495", "O -0.449 -0.253 -0.128", "O -1.882 1.642 0.610", "O -0.772 1.540 -3.115", "O 0.506 -3.346 0.382", "O -1.829 -3.034 1.740", "H 3.659 0.863 -0.078", "H 3.316 0.976 1.524", "H -0.921 2.476 -3.326", "H 1.270 -1.789 0.441", "H 0.297 0.917 2.396", "H 1.004 2.287 1.833", "H -0.903 1.749 1.084", "H 0.525 1.258 -1.850", "H 3.018 2.250 0.522", "H -0.650 1.097 -3.971", "H -1.897 0.845 -2.133", "H -0.366 -3.275 0.849", "H 0.281 -3.569 -0.534", "H -2.483 -3.727 1.565", "H -2.219 -2.204 1.358"], "intermediate 3": ["N -1.068 2.321 1.194", "Si 0.424 1.068 1.044", "O 0.355 1.297 -0.587", "O 1.379 1.973 2.047", "N 1.877 -0.202 0.920", "O -1.548 -2.199 2.672", "P -1.132 -1.540 1.400", "O -2.456 -1.221 0.563", "O -0.548 -0.087 1.754", "O -0.119 -2.244 0.526", "O 0.020 -2.077 -2.118", "O -1.856 -0.065 -1.764", "O 1.907 -0.117 -2.249", "H -1.873 1.989 0.652", "H -0.848 3.258 0.841", "H -1.189 0.576 -1.442", "H 1.044 2.804 2.413", "H 2.274 -0.398 1.844", "H 1.511 -1.099 0.562", "H 2.653 0.094 0.322", "H 0.986 0.820 -1.193", "H -1.400 2.434 2.158", "H 0.006 -2.951 -2.535", "H -0.039 -2.227 -1.132", "H -2.287 -0.786 -0.327", "H -1.303 -0.803 -2.106", "H 1.297 -0.893 -2.323", "H 1.932 0.275 -3.135"], "saddle 3": ["N -1.243 -2.005 -0.758", "Si -0.977 -0.871 0.656", "O -2.197 -1.377 1.601", "O 0.532 -1.228 1.076", "N -0.879 0.826 2.953", "O -0.862 1.538 -2.301", "P -0.554 1.850 -0.767", "O 0.934 1.808 -0.517", "O -1.303 3.075 -0.379", "O -1.223 0.584 -0.017", "O 2.467 -0.095 -1.711", "O 2.077 0.818 1.697", "O 0.194 -0.850 -2.903", "H -0.703 -1.699 -1.602", "H -2.230 -2.053 -1.042", "H -2.230 -0.884 2.440", "H 1.169 -0.515 1.380", "H -0.975 0.591 3.944", "H 0.089 1.127 2.825", "H -0.955 -2.970 -0.549", "H 3.022 0.679 1.530", "H -1.464 1.648 2.791", "H 1.951 0.616 -1.251", "H 2.715 -0.714 -1.007", "H 1.737 1.316 0.908", "H 1.119 -0.693 -2.568", "H 0.272 -1.197 -3.804", "H -0.481 0.673 -2.625"], "the products' complex": ["N 1.679 2.597 -0.614", "Si 0.865 0.926 0.044", "O 0.008 1.879 1.102", "O 0.301 0.721 -1.515", "N 2.062 -2.411 -1.562", "O -0.146 -2.955 -0.130", "P -0.835 -1.720 0.402", "O -1.698 -1.894 1.626", "O 0.224 -0.599 0.671", "O -1.729 -1.159 -0.822", "O -3.330 0.819 -0.016", "O 2.436 0.469 0.408", "O -2.116 0.632 2.446", "H 2.188 3.094 0.123", "H 2.346 2.430 -1.374", "H -0.665 1.418 1.648", "H -3.070 1.647 -0.449", "H 1.185 -2.656 -0.996", "H 0.973 3.244 -0.976", "H -0.376 0.025 -1.605", "H -1.996 -0.348 2.308", "H 2.780 -2.023 -0.941", "H -2.472 0.752 3.338", "H -3.003 0.901 0.912", "H 1.828 -1.709 -2.273", "H 2.434 -3.247 -2.025", "H 2.490 -0.403 0.824", "H -2.363 -0.429 -0.553"], "saddle 4": ["N -0.122 -1.230 1.541", "Si -1.237 -0.967 0.236", "O -1.010 -1.839 -1.105", "O -2.113 0.399 0.278", "N -2.679 -2.042 0.817", "O 2.613 -0.142 -1.905", "P 1.972 0.279 -0.615", "O 2.289 -0.780 0.529", "O 0.460 0.470 -0.634", "O 2.679 1.635 -0.172", "O -0.740 2.733 -0.087", "O 1.344 2.953 1.713", "O 0.675 -1.541 -3.154", "H -0.173 -2.156 1.972", "H -0.182 -0.535 2.289", "H -0.340 -1.647 -1.818", "H -1.713 1.288 0.136", "H -3.057 -1.735 1.721", "H -2.420 -3.030 0.924", "H 2.228 2.122 0.583", "H 1.418 -1.031 1.009", "H -3.463 -2.021 0.152", "H -0.957 3.344 -0.807", "H -0.157 2.027 -0.478", "H 0.529 3.086 1.175", "H 1.691 3.842 1.884", "H 1.463 -1.062 -2.783", "H 1.001 -2.419 -3.402"], "saddle 5": ["N 1.307 -0.990 1.373", "Si -0.193 -1.381 0.258", "O -0.962 -1.841 1.681", "O 0.375 -2.765 -0.473", "N -1.900 -1.288 -0.659", "O 2.554 0.825 -0.420", "P 1.467 0.662 -1.445", "O 0.856 1.895 -2.045", "O 0.290 -0.220 -0.868", "O 2.112 -0.255 -2.608", "O -1.580 2.423 -1.000", "O -0.979 1.009 1.253", "O 1.475 2.366 1.702", "H 1.038 -0.369 2.142", "H 2.062 -0.505 0.859", "H -1.895 -2.093 1.653", "H 0.246 -3.588 0.021", "H -2.416 -0.437 -0.408", "H 1.689 -1.839 1.798", "H -1.289 1.562 0.491", "H 1.958 1.910 0.980", "H -1.657 3.380 -0.875", "H 0.587 1.952 1.663", "H -0.692 2.286 -1.425", "H -2.523 -2.081 -0.472", "H -1.759 -1.253 -1.674", "H -1.711 0.994 1.887", "H 1.539 -0.358 -3.386"], "saddle 6": ["N 1.028 0.654 -1.574", "Si -0.640 0.278 -0.617", "O -2.094 -0.321 0.130", "O -0.075 -1.501 -0.684", "N -1.407 -0.040 -2.394", "O 1.467 -1.605 1.174", "P 1.169 -0.261 1.858", "O 0.323 -0.526 3.182", "O 0.225 0.537 0.894", "O 2.367 0.550 2.246", "O 2.952 2.156 0.112", "O -1.127 1.911 -0.759", "O -1.972 -1.617 2.477", "H 0.875 1.215 -2.417", "H 1.684 1.201 -0.986", "H -2.759 0.373 0.242", "H -0.803 -2.133 -0.562", "H -0.900 -0.739 -2.947", "H 1.535 -0.185 -1.872", "H 0.661 -1.686 0.136", "H -1.893 -2.565 2.292", "H 2.826 1.598 0.920", "H -2.049 -1.180 1.583", "H 3.866 1.994 -0.164", "H -1.447 0.816 -2.956", "H -2.371 -0.379 -2.311", "H -0.891 2.447 0.010", "H -0.551 -0.991 2.989"], "saddle 7": ["N -1.386 1.719 -1.221", "Si -1.393 -0.164 -0.761", "O -2.266 -0.707 -2.082", "O 0.183 -0.190 -1.364", "N -1.105 -1.897 0.073", "O 1.153 -1.265 1.880", "P 0.920 0.217 1.999", "O 0.847 0.510 3.579", "O 2.210 1.046 1.564", "O -0.295 0.758 1.293", "O 2.035 -2.077 -0.557", "O -2.658 0.132 0.331", "O 2.018 1.749 -0.964", "H -2.335 2.093 -1.304", "H -0.897 1.916 -2.099", "H -3.225 -0.736 -1.957", "H 0.789 -0.937 -1.147", "H -0.417 -1.843 0.844", "H -0.915 2.255 -0.486", "H 1.340 1.067 -1.214", "H 2.193 1.340 0.598", "H 2.912 -1.721 -0.764", "H 2.803 1.538 -1.492", "H 1.864 -1.819 0.384", "H -0.753 -2.599 -0.585", "H -1.978 -2.261 0.462", "H -2.320 0.436 1.187", "H 0.672 1.440 3.803"]}, "run_times": ["search by a learned potential (OrbMol-v2) plus a model of solvation (28 atoms): 657 s on 32 vCPUs (AMD EPYC).", "convergence of saddles, with the descents to their ends, by B3LYP-D4 in C-PCM water, in PySCF, 11 runs (28 atoms): 417 to 1,312 s each on 8 vCPUs (AMD EPYC, Intel Xeon).", "relaxation of the lowest candidates by B3LYP-D4 in C-PCM water, in PySCF, 12 runs (15 to 28 atoms): 40 to 526 s each on 8 vCPUs (AMD EPYC, Intel Xeon).", "vibrations by B3LYP-D4 in C-PCM water, in PySCF, 12 runs (28 atoms): 431 to 1,468 s each on 32 vCPUs (AMD EPYC, Intel Xeon).", "def2-TZVPD single points in PySCF, in four functionals in SMD water, and in ωB97M-V also in C-PCM and a vacuum, 16 runs (28 atoms): 544 to 798 s each on 8 vCPUs (AMD EPYC, Intel Xeon).", "search by a learned potential (OrbMol-v2) plus a model of solvation, 6 runs (11 to 17 atoms): 59 to 428 s each on 16 vCPUs (AMD EPYC, Intel Xeon).", "relaxation of the lowest candidates by B3LYP-D4 in C-PCM water, in PySCF, 5 runs (4 to 17 atoms): 19 to 276 s each on 4 vCPUs (AMD EPYC, Intel Xeon).", "vibrations by B3LYP-D4 in C-PCM water, in PySCF, 3 runs (4 to 11 atoms): 12 to 155 s each on 4 vCPUs (AMD EPYC).", "vibrations by B3LYP-D4 in C-PCM water, in PySCF, 6 runs (15 to 17 atoms): 178 to 227 s each on 16 vCPUs (AMD EPYC, Intel Xeon).", "def2-TZVPD single points in PySCF, in four functionals in SMD water, and in ωB97M-V also in C-PCM and a vacuum, 8 runs (4 to 17 atoms): 14 to 317 s each on 4 vCPUs (AMD EPYC, Intel Xeon).", "search by a learned potential (OrbMol-v2) plus a model of solvation, 2 runs (4 to 8 atoms): 14 to 161 s each on 4 vCPUs (AMD EPYC)."]}